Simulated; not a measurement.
{"formula": "Zr3Al", "space_group": "Pm-3m", "property": "phonon-limited electrical resistivity", "method": {"name": "Harmonic phonons and their coupling to the electrons by linear response in r²SCAN, without spin–orbit coupling, and then the Boltzmann equation, whose result our own script scales to the converged plasma energy", "program": "dft", "known_error": "In our tests it gave 0.35 to 1.6 times the measured resistivities of 37 compounds, and typically 0.85 times."}, "notes": ["The mesh of phonons stands for a supercell 13 Å wide. The electrons' smearing of 0.4 eV, with which the phonons were calculated, can hide a weak charge-density wave. For the sums over the Fermi surface, the phonons and their coupling were interpolated onto a much denser mesh.", "The wire is a square one along an edge of the cubic cell, whose walls scatter every electron diffusely. Wires in other directions may differ: in our two tests on cubic metals, they gave up to 7% more in NiAl, and about twice as much in ReO₃.", "In our tests on 20 superconductors, λ in r²SCAN was typically 1.5 times the value inferred from experiment."], "caution": "Some of these results are doubtful; see the notes after them.", "values": {"resistivity_300K_microohm_cm": 37, "resistivity_rise_300K_percent_per_K": 0.36, "resistivity_77K_microohm_cm": 5.7, "resistivity_of_8nm_wire_along_best_of_three_axes_300K_microohm_cm": 55, "current_weighted_mean_free_path_300K_nm": 4.3, "drude_lifetime_300K_fs": 9.5, "electronic_thermal_conductivity_by_wiedemann_franz_300K_W_per_m_K": 20, "plasma_energy_eV": 3.7, "root_mean_square_fermi_speed_1e6_m_per_s": 0.41, "states_of_both_spins_at_fermi_level_per_eV_per_atom": 0.67, "electron_phonon_coupling_lambda": 0.45, "transport_electron_phonon_coupling": 0.44, "phonon_energy_below_which_half_of_the_transport_coupling_lies_meV": 17, "phonon_energy_below_which_half_of_the_resistivity_at_77K_lies_meV": 16}, "measured": ["Measured: resistivity 93 μΩ cm (293 K)."], "structure": {"cell": {"a": 4.377}, "sites": [["Zr", "3c", 0, 0.5, 0.5], ["Al", "1a", 0, 0, 0]], "relaxed_in": "r²SCAN", "starting_structure": "a calculated one from the Materials Project"}, "ground_state": {"method": "r²SCAN", "program": "dft", "energy_above_hull_meV_per_atom": 0, "magnetic_order": "none"}, "notes_on_the_results": {"notes": ["In μΩ cm, the resistivity is 1207 times the transport coupling, λ_tr, over the square of the plasma energy in eV, times 0.96 for how fully 300 K excites the phonons, and times 1.00 for the rest: the current favours the states that scatter least, and the bands change within kT of the Fermi level. The rise with temperature and the value at 77 K are by Ziman's formula, which at 77 K lay 10 to 80% above the full Boltzmann equation in our tests.", "The mean free path isn't scaled to the converged plasma energy, and its convergence with the mesh for the Fermi surface wasn't checked. With an eighth of the points on the mesh for the Fermi surface, the resistivity comes out 5% higher, and the wire's differs by 4%. The full mesh's density of states is within 3% of the converged one. The phonons' own mesh wasn't refined. The phonons were calculated directly at none of the wavevectors that would double the primitive cell, so an instability there could be missed.", "The remaining notes are on the crystal's structure and ground state.", "Learned potentials relaxed some other structures of this formula and put them higher, and DFT didn't calculate them, so one may still be lower."]}, "run_times": {"this_property": ["r²SCAN single point (4 atoms, 108 k-points): 5 s on 4 vCPUs (Intel Xeon Platinum 8488C).", "r²SCAN relaxation, 2 runs (4 atoms, 4 steps): 7 s (2,916 k-points) and 8 s (500 k-points) on 4 vCPUs.", "r²SCAN DFPT electron–phonon coupling with its ground state, Boltzmann resistivity and Eliashberg equations (4 atoms, 9×9×9 k-mesh, 3×3×3 q-mesh, 22×22×22 fine k- and q-mesh): 11 min on 16 vCPUs (AMD EPYC).", "Together these used 3.0 vCPU-hours."]}}